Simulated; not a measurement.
{"material": "amorphous Sb₅₃Te₄₇", "family": "selector and phase-change alloys", "design": {"base": "Sb", "second": "Te", "second_percent": 47, "third": null, "third_percent": 0, "fourth": null, "fourth_percent": 0}, "nominal_atomic_percent": {"Sb": 53.0, "Te": 47.0}, "method": "One cell of this glass, which learned potentials quenched from the melt and DFT then relaxed. One cell's values scatter about the glass's. The melts were cooled under a load, which was chosen to bring six trial glasses near their measured densities. So fast a quench leaves more disorder than a real glass has, and the composition may really crystallise or unmix. VASP then calculated the cells in r²SCAN+rVV10 at one k-point, without spin. A cell counts as relaxed if no force is over 0.15 eV/Å. A learned potential proposes how the ions follow a strain or a field, and directions in which it slides are pinned. That can leave one cell's modulus a fifth too high. The moduli are Voigt's averages, an upper bound. Neighbours are counted within 0.4 Å of the sum of their covalent radii but not across four-membered rings, and their means are over the atoms. The mean bond length averages each kind of bond's median. The formation energy is from the elements' crystals and molecules, whose runs had their own cutoff and k-meshes, with no correction. The electrons' responses are plain r²SCAN's. The spectrum is of independent electrons on a finer mesh, with the empty bands raised by HSE06's shift. Tauc's line is fitted where α is 100,000 to 400,000 per cm. The index is at 1550 nm, from that spectrum alone. The index leaves out the defects' absorption, below the Tauc gap or under 0.25 eV in r²SCAN. A nearly gapless cell's index can be a fifth from the others'.", "check_against_measurements": {"summary": "Against measurements on chalcogenide films and glasses, this method's mean error, and its root-mean-square error in a change, were: density 3% low and 4% (32 cases, and 1 with no value); Young's modulus 14% low and 20% (32 cases); index 7% high and 11% (18 cases); dielectric constant κ 4% high and 24% (8 cases, and 2 with no value); Tauc gap 22% low and 29% (27 cases). Over amorphous materials of all sorts, they were 1% high and 2% for 50 bond lengths, and 1% high and 13% for 53 coordination numbers. Between like materials the Tauc gap did no better than predicting no change. There were too few cases to judge dielectric constant κ. No formation energy or thermal conductivity was compared.", "properties": {"density": {"bar": "met", "least_change_taken_as_resolved": "10%"}, "Young's modulus": {"bar": "missed, with an error in a change of 20%, against a bar of 13% and 44% for predicting no change", "least_change_taken_as_resolved": "22%"}, "refractive index": {"bar": "missed, with an error in a change of 11%, against a bar of 3.5% and 22% for predicting no change", "least_change_taken_as_resolved": "13%"}, "mean bond length": {"bar": "missed, with an error in a change of 2.7% among films, against a bar of 2% and 22% for predicting no change", "least_change_taken_as_resolved": "4%"}, "mean coordination number": {"bar": "missed, with an error in a change of 13% (15% among films), against a bar of 10% and 69% for predicting no change", "least_change_taken_as_resolved": "17%"}}, "failed": {"Tauc gap, between like materials": "an error in a change of 29%, against a bar of 9% and 24% for predicting no change"}}, "atoms_in_the_cell": {"Sb": 52, "Te": 46}, "density_g_per_cm3": 6.033, "youngs_modulus_gpa": 24.234, "mean_coordination": 2.878, "mean_bond_length_angstrom": 2.925, "formation_energy_ev_per_atom": 0.034, "bulk_modulus_gpa": 18.104, "shear_modulus_gpa": 9.489, "failures": [], "structure_from_the_learned_potential": {"cubic_cell_side_angstrom": 14.766, "positions_angstrom": {"Sb": [[10.312, 4.873, 0.506], [10.706, 2.233, 7.861], [1.247, 6.228, 13.638], [3.413, 4.602, 5.75], [12.48, 11.219, 5.745], [6.406, 2.805, 2.894], [9.318, 5.474, 5.494], [14.324, 14.121, 13.074], [11.118, 13.583, 4.42], [13.837, 8.269, 10.905], [0.495, 3.907, 2.284], [8.262, 8.535, 0.035], [8.367, 10.954, 11.192], [6.525, 9.588, 9.418], [7.803, 6.176, 11.329], [1.157, 7.308, 1.705], [1.169, 12.164, 5.929], [10.061, 11.38, 8.895], [10.347, 14.099, 7.283], [2.943, 8.604, 5.093], [13.35, 1.352, 9.868], [12.952, 10.508, 12.649], [2.695, 0.573, 4.46], [11.0, 3.892, 3.741], [10.954, 8.6, 8.683], [5.757, 7.926, 5.491], [8.798, 0.418, 10.53], [13.294, 7.356, 5.926], [6.577, 1.413, 14.585], [10.986, 2.165, 14.29], [4.792, 8.715, 0.469], [0.828, 0.452, 0.707], [12.651, 12.02, 9.948], [8.823, 1.433, 3.761], [1.214, 0.602, 11.072], [8.744, 2.584, 12.394], [6.497, 1.413, 8.974], [4.818, 0.184, 11.01], [3.524, 7.085, 9.53], [7.046, 14.019, 12.584], [1.363, 12.629, 10.048], [0.2, 5.249, 10.606], [11.672, 6.006, 12.959], [3.165, 4.482, 10.847], [0.891, 11.543, 12.761], [7.118, 12.109, 0.905], [13.232, 3.524, 12.171], [4.583, 12.167, 6.921], [0.365, 12.613, 2.068], [3.833, 2.188, 13.704], [11.569, 10.172, 1.816], [6.912, 14.054, 4.409]], "Te": [[1.576, 6.626, 6.689], [12.326, 2.165, 5.556], [5.323, 14.358, 1.717], [7.183, 5.42, 3.521], [14.556, 14.182, 4.319], [3.563, 6.334, 2.835], [11.775, 14.299, 11.745], [0.019, 3.752, 8.203], [8.288, 3.171, 6.729], [10.707, 8.904, 5.788], [9.892, 7.714, 2.152], [9.646, 8.325, 12.149], [13.392, 13.881, 7.865], [6.014, 3.503, 11.1], [6.284, 9.915, 2.56], [5.474, 5.955, 7.591], [6.88, 10.359, 6.416], [12.051, 5.558, 7.812], [3.918, 5.435, 13.66], [1.767, 8.643, 11.71], [5.196, 1.922, 5.344], [2.237, 9.769, 0.94], [10.277, 4.452, 10.822], [2.826, 10.069, 7.68], [3.452, 11.998, 4.179], [4.242, 12.291, 10.182], [8.892, 12.008, 3.738], [7.443, 13.795, 7.337], [12.951, 5.962, 3.448], [7.681, 5.342, 14.312], [1.079, 2.976, 4.948], [5.373, 7.963, 11.6], [12.569, 12.926, 1.012], [2.958, 14.126, 13.815], [13.106, 8.532, 14.738], [5.493, 10.968, 13.605], [0.657, 3.29, 13.902], [13.963, 9.644, 8.405], [13.202, 1.986, 2.005], [9.766, 11.057, 14.525], [14.228, 9.963, 3.922], [9.445, 0.374, 1.136], [2.993, 2.411, 1.757], [2.384, 14.462, 7.223], [2.892, 3.031, 8.194], [8.28, 7.451, 8.583]]}}, "structure_relaxed_by_dft": {"cubic_cell_side_angstrom": 14.975, "positions_angstrom": {"Sb": [[10.51, 4.864, 0.496], [10.633, 2.31, 8.008], [1.185, 6.498, 13.834], [3.333, 4.635, 5.962], [12.768, 11.582, 5.707], [6.502, 2.951, 2.834], [9.485, 5.655, 5.451], [14.444, 14.377, 13.262], [11.121, 13.838, 4.661], [14.08, 8.351, 10.882], [0.376, 4.123, 2.35], [8.558, 8.646, 14.919], [8.445, 11.253, 11.097], [6.659, 9.603, 9.535], [8.099, 6.195, 11.524], [1.085, 7.786, 1.627], [1.248, 12.482, 6.137], [10.139, 11.658, 8.911], [10.248, 14.331, 7.463], [2.673, 8.777, 5.504], [13.563, 1.381, 10.024], [13.133, 10.559, 12.562], [2.801, 0.769, 4.474], [11.201, 3.919, 3.869], [11.016, 8.729, 8.629], [5.505, 8.057, 5.439], [8.859, 0.367, 10.822], [13.707, 7.577, 6.253], [6.686, 1.329, 14.853], [11.079, 2.112, 14.519], [5.025, 8.787, 0.591], [0.819, 0.626, 0.68], [12.685, 12.384, 10.057], [8.845, 1.493, 3.745], [1.151, 0.536, 11.179], [8.821, 2.573, 12.609], [6.684, 1.472, 9.185], [4.859, 0.15, 11.117], [3.708, 7.145, 9.719], [7.045, 14.178, 12.782], [1.333, 12.763, 10.247], [0.149, 5.029, 10.725], [11.94, 5.919, 13.114], [3.238, 4.527, 10.972], [0.725, 11.841, 12.963], [7.279, 12.255, 0.904], [13.511, 3.262, 12.426], [4.723, 12.141, 7.017], [0.319, 12.426, 2.206], [4.025, 2.126, 13.953], [11.722, 10.424, 1.602], [6.94, 14.332, 4.357]], "Te": [[1.532, 6.609, 7.233], [12.364, 2.175, 5.779], [5.425, 14.511, 1.778], [7.42, 5.529, 3.439], [14.836, 14.261, 4.301], [3.166, 6.505, 3.058], [11.88, 14.408, 12.003], [0.016, 3.438, 8.475], [8.33, 3.492, 6.888], [11.063, 9.202, 5.755], [10.213, 7.877, 2.038], [10.068, 8.206, 12.417], [13.423, 14.09, 7.907], [6.091, 3.591, 11.365], [6.533, 10.087, 2.625], [5.501, 6.094, 7.575], [6.904, 10.322, 6.432], [12.122, 6.013, 7.983], [3.797, 5.584, 13.808], [1.777, 8.589, 11.887], [5.247, 2.156, 5.34], [2.539, 10.042, 0.759], [10.514, 4.391, 11.058], [2.863, 10.261, 8.015], [3.464, 11.852, 4.388], [4.237, 12.486, 10.388], [8.932, 12.236, 3.924], [7.404, 14.077, 7.411], [13.226, 5.906, 3.665], [7.913, 5.424, 14.477], [1.019, 2.989, 4.991], [5.642, 7.966, 11.774], [12.917, 13.078, 0.902], [3.012, 14.402, 13.95], [13.302, 8.758, 14.784], [5.657, 11.024, 13.869], [0.794, 3.088, 14.064], [14.171, 9.802, 8.457], [13.393, 2.066, 2.034], [9.908, 11.273, 14.54], [14.327, 10.102, 3.709], [9.668, 0.322, 1.27], [3.001, 2.507, 1.698], [2.501, 14.804, 7.241], [3.438, 3.004, 8.389], [8.431, 7.507, 8.645]]}}, "run_times": ["melt and quench on a learned NEP in LAMMPS, and an anneal on PET-MAD-S 1.6, 6 runs (98 to 102 atoms): 851 to 1,510 s each on 4 vCPUs (AMD EPYC, Intel Xeon).", "r²SCAN+rVV10 relaxation in VASP, 5 runs (98 to 102 atoms): 993 to 1,884 s each on 16 vCPUs (AMD EPYC, Intel Xeon).", "r²SCAN response to a field in VASP, with no result, 3 runs: 64 to 14,322 s each on 16 vCPUs (AMD EPYC).", "r²SCAN+rVV10 elastic constants in VASP, 5 runs (98 to 102 atoms): 784 to 2,168 s each on 16 vCPUs (AMD EPYC).", "HSE06 levels in VASP, 4 runs (98 to 102 atoms): 139 to 231 s each on 16 vCPUs (AMD EPYC).", "r²SCAN optical spectrum in VASP, 4 runs (98 to 102 atoms): 419 to 632 s each on 16 vCPUs (AMD EPYC, Intel Xeon).", "r²SCAN response to a field in VASP (102 atoms): 4,395 s on 16 vCPUs (AMD EPYC).", "r²SCAN+rVV10 force constants in VASP (102 atoms): 818 s on 16 vCPUs (AMD EPYC)."]}